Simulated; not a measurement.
{"formula": "V2RuPt8", "space_group": "C2/m", "property": "magnetic ground state among collinear orders", "method": {"name": "r²SCAN", "program": "dft", "known_error": "On metals of V to Ni other than oxides and halides in our tests, it told rightly whether a magnet has a net moment or is an antiferromagnet in 82 of 96, made strong magnets' net moments 14% too large on average, and gave moments to 13 of 22 that have no magnetic order. Its competing phases and elements may have used any of our builds. Put on one zero, their energies agreed within 0.13 meV per atom in nine of ten, but about one magnetic run in fifty ended in another state."}, "notes": ["The moments are spins alone, and a site's is that within a sphere whose radius is about 0.4 of its atom's shortest bond.", "A label such as Pt1 counts that element's sites, in the structure's order.", "The values with spin–orbit coupling rest on a further run, with no atom moved and the spins started along c. All the others leave it out.", "The polarisation is averaged over about 0.1 eV.", "Moments that are too large can reverse the polarisation's sign, as they do in iron.", "In our tests r²SCAN made most magnetic metals' net moments too large, a few by over half. A weak moment can be several times too large, and even a large one may not be real.", "The magnetic orders were compared without spin–orbit coupling, which is strong on Ru, and can change which is lowest."], "caution": "Some of these results are doubtful; see the notes after them.", "values": {"magnetic_order": "ferrimagnetic", "kind_of_order_is_decided_in_this_method": true, "net_moment_μB_per_formula_unit": 0.44, "magnetisation_T": 0.032, "site_moments_μB": {"V": 1.25, "Ru": -1.31, "Pt1": -0.09, "Pt2": -0.18, "Pt3": -0.12, "Pt4": -0.14}, "spin_polarisation_at_fermi_level_percent": 38, "with_spin_orbit": {"sizes_of_spin_moments_μB": {"V": 1.18, "Ru": 1.2, "Pt": 0.11}, "net_spin_moment_μB_per_formula_unit": 0.56}, "without_it_on_the_same_k_points": {"sizes_of_spin_moments_μB": {"V": 1.24, "Ru": 1.33, "Pt": 0.14}, "net_spin_moment_μB_per_formula_unit": 0.4}, "list_of_orders": [{"order": "the ground state's order (spins opposed in none of the V–V pairs at 2.88 Å, all of the Ru–V pairs at 3.91 Å, none of the V–V pairs at 4.69 Å and none at 6.02 Å)", "energy_meV_per_magnetic_atom": 0}, {"order": "spins opposed in none of the V–V pairs at 2.88 Å, all of the Ru–V pairs at 3.91 Å, all of the V–V pairs at 4.69 Å and all at 6.02 Å", "energy_meV_per_magnetic_atom": 15.4}, {"order": "spins opposed in all of the V–V pairs at 2.88 Å, none of the Ru–V pairs at 3.91 Å, all of the V–V pairs at 4.69 Å and none at 6.02 Å", "energy_meV_per_magnetic_atom": 21}]}, "structure": {"cell": {"a": 14.048, "b": 3.888, "c": 6.202, "beta": 106.07}, "sites": [["V", "4i", 0.2772, 0, 0.356], ["Ru", "2a", 0, 0, 0], ["Pt", "4i", 0.0983, 0, 0.4531], ["Pt", "4i", 0.1815, 0, 0.9136], ["Pt", "4i", 0.357, 0, 0.7993], ["Pt", "4i", 0.4526, 0, 0.2681]], "relaxed_in": "r²SCAN", "starting_structure": "a calculated one from the Alexandria database"}, "ground_state": {"method": "r²SCAN", "program": "dft", "energy_above_hull_meV_per_atom": 65}, "notes_on_the_results": {"notes": ["By their coarse meshes of k-points, the list's energies can be several meV off.", "Spins are parallel out to 3.89 Å, and opposed in all of the Ru–V pairs at 3.91 Å and in none of the V–V pairs at 4.69 Å.", "This is the lowest state found from 13 collinear starts. The list's distances and energies, per V or Ru atom, are from rougher runs with fewer k-points, on the structure relaxed from parallel spins. Some spins of a parallel start turned over by themselves, so there is no relaxed parallel state to compare with. The list leaves out further states, from +25 up."]}}